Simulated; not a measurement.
{"formula": "Mg14VZn", "space_group": "Amm2", "property": "magnetic ground state among collinear orders", "method": {"name": "r²SCAN", "program": "dft", "known_error": "On metals of V to Ni other than oxides and halides in our tests, it told rightly whether a magnet has a net moment or is an antiferromagnet in 82 of 96, made strong magnets' net moments 14% too large on average, and gave moments to 13 of 22 that have no magnetic order. Its competing phases and elements may have used any of our builds. Put on one zero, their energies agreed within 0.13 meV per atom in nine of ten, but about one magnetic run in fifty ended in another state."}, "notes": ["The moments are spins alone, and a site's is that within a sphere whose radius is about 0.4 of its atom's shortest bond.", "Plain r²SCAN's moments in the antiferromagnetic metals that we tested were about right where the measured ones are large, but 1 to 2 μB too high where those are about 2 μB or less. Plain r²SCAN also gives moments, small or large, to many metals that have no magnetic order."], "caution": "Some of these results are doubtful; see the notes after them.", "structure": {"cell": {"a": 10.03, "b": 6.282, "c": 10.824}, "sites": [["Mg", "2a", 0, 0, 0.0008], ["Mg", "2a", 0, 0, 0.5], ["Mg", "4c", 0.2547, 0, 0.1674], ["Mg", "4c", 0.2519, 0, 0.6662], ["Mg", "4d", 0, 0.2495, 0.2524], ["Mg", "4e", 0.5, 0.2469, 0.747], ["Mg", "8f", 0.263, 0.25, 0.4216], ["V", "2b", 0.5, 0, 0.5009], ["Zn", "2b", 0.5, 0, -0.0003]], "relaxed_in": "r²SCAN", "starting_structure": "a calculated one from the Alexandria database"}, "values": {"magnetic_order": "antiferromagnetic", "kind_of_order_is_decided_in_this_method": true, "net_moment_μB_per_formula_unit": 0.0, "site_moments_μB": {"V": [2.98, -2.98]}, "list_of_orders": [{"order": "the ground state's order (spins opposed in 2/3 of the V–V pairs at 6.25 Å and all at 10.08 Å)", "energy_meV_per_magnetic_atom": -120}, {"order": "spins opposed in 2/3 of the V–V pairs at 6.25 Å and none at 10.08 Å", "energy_meV_per_magnetic_atom": -104}, {"order": "parallel spins", "energy_meV_per_magnetic_atom": 0}, {"order": "spins opposed in none of the V–V pairs at 6.25 Å and all at 10.08 Å", "energy_meV_per_magnetic_atom": 25}]}, "ground_state": {"method": "r²SCAN", "program": "dft", "energy_above_hull_meV_per_atom": 57}, "notes_on_the_results": {"notes": ["By their coarse meshes of k-points, the list's energies can be several meV off.", "Spins are opposed in half of the V–V pairs at 6.26 Å and in all at 6.28 Å. The spins form alternating (111) layers, 4.8 Å apart. With its spins parallel, the net moment is 3.64 μB per formula unit, which counts the spin outside the spheres too.", "This is the lowest state found from seven collinear starts. The list's distances and energies, per V, are from rougher runs with fewer k-points, on the structure relaxed from parallel spins. With the two compared states relaxed and with the full k-points, this state lies 133 meV per V below parallel spins. The list leaves out further states, from −115 up.", "By our own fit to the orders' energies, the V–V pairs at 6.25 Å favour opposed spins, yet this order has 1/3 of them parallel. So a non-collinear order, which this search leaves out, is likely to be lower.", "In its magnetic order, a distortion shifts atoms by up to 0.01 Å, which is averaged out in the structure that is given."]}}